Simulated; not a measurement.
{"formula": "CdMoTeO6", "space_group": "P-42_1m", "property": "electronic permittivity and Born charges", "method": {"name": "HSE06 perturbation theory, with the ions held, on the structure from r²SCAN+rVV10", "program": "dft", "known_error": "In our tests of HSE06 on 19 crystals without moments, the electronic permittivity was typically 2% from the measured one, and at worst 35% too low."}, "notes": ["The indices and the reflectance, at normal incidence, hold well below the gap and above the vibrations, and the polarisability is by Clausius and Mossotti's relation. A single permittivity is a mean over directions, and the single index and the reflectance follow from the mean electronic permittivity. The principal indices are listed lowest first, and the birefringence is their spread.", "Tensors have x along a and y in the plane of a and b, and a Born tensor is that of the atom at its site's listed position, with a row for each direction of the field. An element's sites are numbered in the structure's order.", "The structure's stability wasn't tested in HSE06.", "The values leave out spin–orbit coupling.", "The remaining notes are on the crystal's structure and ground state.", "In a wide-gap oxide of Ti, V, Nb, Ta, Mo or W, the gap in r²SCAN+rVV10 is typically 0 to 15% below the measured edge of absorption, by our tests."], "structure": {"cell": {"a": 5.261, "c": 8.991}, "sites": [["Cd", "2a", 0, 0, 0], ["Mo", "2c", 0, 0.5, 0.3155], ["Te", "2c", 0, 0.5, 0.7383], ["O", "4e", 0.1821, 0.6821, 0.4321], ["O", "4e", 0.2823, 0.7823, 0.7869], ["O", "4e", 0.306, 0.806, 0.1258]], "relaxed_in": "r²SCAN+rVV10", "starting_structure": "a measured one from the Crystallography Open Database"}, "values": {"electronic_permittivity": 4.26, "refractive_index": 2.07, "principal_refractive_indices": [1.927, 2.131, 2.131], "birefringence": 0.204, "reflectance_below_the_gap": 0.121, "electronic_polarisability_Å3_per_formula_unit": 15.5, "electronic_permittivity_tensor": [[4.54, 0, 0], [0, 4.54, 0], [0, 0, 3.71]], "born_charges_e": [{"site": "Cd", "mean": 2.57, "tensor": [[2.43, -0.4, 0], [0.4, 2.43, 0], [0, 0, 2.84]]}, {"site": "Mo", "mean": 5.11, "tensor": [[5.7, -0.59, 0], [-0.59, 5.7, 0], [0, 0, 3.93]]}, {"site": "Te", "mean": 4.89, "tensor": [[5.73, 1.11, 0], [1.11, 5.73, 0], [0, 0, 3.19]]}, {"site": "O1", "mean": -1.59, "tensor": [[-1.61, -1.03, -0.52], [-1.03, -1.61, -0.52], [-0.52, -0.52, -1.56]]}, {"site": "O2", "mean": -2.67, "tensor": [[-3.25, -2.21, 0.56], [-2.21, -3.25, 0.56], [0.82, 0.82, -1.51]]}, {"site": "O3", "mean": -2.02, "tensor": [[-2.08, -0.22, -0.57], [-0.22, -2.08, -0.57], [-0.37, -0.37, -1.92]]}]}, "measured": ["The measured birefringence is 0.2219, for light of 1,546.7 nm, optically negative, on a single crystal (Tian and co-authors).", "Measured: size of the birefringence 0.2868 (at 514 nm, optically negative, ordinary less extraordinary index)."], "ground_state": {"method": "r²SCAN+rVV10", "program": "dft", "energy_above_hull_meV_per_atom": 9, "magnetic_order": "none"}, "run_times": {"this_property": ["HSE06 single point (18 atoms, 18 k-points): 27 s on 16 vCPUs (Intel Xeon).", "HSE06 DFPT permittivity and Born charges with their ground state (18 atoms, 18 k-points, further k-points of its own for the field's response): 50 s on 16 vCPUs (AMD EPYC).", "Together these used 21 vCPU-minutes."]}}